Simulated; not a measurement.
{"formula": "IrPt2Cu", "space_group": "Cmmm", "property": "orbital make-up of the electronic states", "method": {"name": "r²SCAN, with Löwdin's projections of the states", "program": "our DFT code", "known_error": "In our tests on 61 crystals, our DFT code and VASP agreed within 0.05 eV on a centre and 1 point on a share nine times in ten, but another choice of orbitals often changes a share by 10 to 60% of itself, and typically moves a centre by 0.1 eV, or by 0.3 for an early metal's d and 0.7 for a metal's p."}, "notes": ["Our DFT code projects the states on free atoms' orbitals, made orthogonal by Löwdin's method, and our own script averages over energy, so counts and shares are approximate.", "A shell's centre is the mean energy of the middle 80% of its filled states, over all its element's atoms, and its marks are the means around their 10% and 90% points. Its count includes its share of the bonds, so a formally empty shell has one too.", "Energies are from the Fermi level, and states are counted down to −12 eV. A shell may have gaps between its marks, so its centre is a mean and needn't be a level. Weight in a distant band can pull a mark far out, and the centre too.", "Densities of states are of both spins, and are converged to about 5%, except beside narrow peaks and in dips. Those at the Fermi level are averaged over about 0.1 eV, so beside a steep edge they take in its tail.", "The rest of the states lies in shells that aren't named, such as most elements' outer s, or in no orbital, as between the atoms. Most metals' empty p shells aren't projected on, so their neighbours' counts and shares take in part of that weight.", "These states are calculated without spin–orbit coupling, which would split Ir 5d and Pt 5d."], "values": {"filled_shells": {"Ir 5d": {"electrons_per_atom": 7.9, "centre_eV": -3.26, "lower_mark_eV": -6.3, "upper_mark_eV": -0.5}, "Pt 5d": {"electrons_per_atom": 8.9, "centre_eV": -3.7, "lower_mark_eV": -6.3, "upper_mark_eV": -0.9}, "Cu 3d": {"electrons_per_atom": 9.8, "centre_eV": -2.14, "lower_mark_eV": -4.0, "upper_mark_eV": -0.7}}, "states_at_the_fermi_level_per_eV_per_atom": 0.68, "mean_states_per_eV_per_atom_in_ranges_from_the_fermi_level": {"−1.5 to 0 eV": 1.37, "−0.3 to 0 eV": 0.89, "0 to 0.3 eV": 0.67, "0 to 1.5 eV": 0.53}, "shares_at_the_fermi_level_percent": {"Pt 5d": 43, "Ir 5d": 39, "Cu 3d": 9, "the rest": 9}, "states_at_the_fermi_level_per_eV_per_atom_of_its_element": {"Ir 5d": 1.07, "Pt 5d": 0.59, "Cu 3d": 0.24}}, "structure": {"cell": {"a": 5.413, "b": 7.715, "c": 2.713}, "sites": [["Ir", "2a", 0, 0, 0], ["Pt", "4f", 0.25, 0.25, 0.5], ["Cu", "2b", 0.5, 0, 0]], "relaxed_in": "r²SCAN", "starting_structure": "a calculated one from the Alexandria database"}, "ground_state": {"method": "r²SCAN", "program": "our DFT code", "energy_above_hull_meV_per_atom": 40, "magnetic_order": "none"}, "notes_on_the_results": {"notes": ["Within 1.5 eV of the Fermi level the density of states, per eV and atom and averaged over about 0.1 eV, is highest (1.90) at −0.65 eV. Within 1.5 eV of the Fermi level it is lowest (0.32) at the upper end of that range."]}, "run_times": {"this_property": ["Our DFT code, r²SCAN single point with density of states (4 atoms, 832 k-points, 5,400-point k-mesh for the density of states): 44 s on 4 vCPUs (AMD EPYC)."]}}